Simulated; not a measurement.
{"formula": "Ti5IrZn2", "space_group": "I4/mmm", "property": "magnetic ground state among collinear orders", "method": {"name": "r²SCAN", "program": "dft", "known_error": "On metals with no moment on V to Ni or in an f shell in our tests, it told rightly whether a magnet has a net moment or is an antiferromagnet in 4 of 7, gave moments to 7 of 18 that have no magnetic order, and made weak magnets' moments several times too large. Its competing phases and elements may have used any of our builds. Put on one zero, their energies agreed within 0.13 meV per atom in nine of ten, but about one magnetic run in fifty ended in another state."}, "notes": ["The moments are spins alone, and a site's is that within a sphere whose radius is about 0.4 of its atom's shortest bond.", "A label such as Ti1 counts that element's sites, in the structure's order.", "The values with spin–orbit coupling rest on a further run, with no atom moved and the spins started along c. All the others leave it out.", "r²SCAN can give a metal moments that are too large, or that the real one lacks, and can choose the wrong order."], "caution": "Some of these results are doubtful; see the notes after them.", "values": {"magnetic_order": "antiferromagnetic", "kind_of_order_is_decided_in_this_method": true, "net_moment_μB_per_formula_unit": 0.0, "site_moments_μB": {"Ti1": [1.16, -1.16], "Ti2": [0.17, -0.17, 0.03, -0.03]}, "with_spin_orbit": {"sizes_of_spin_moments_μB": {"Ti": {"from": 0.03, "to": 1.16}}}, "without_it_on_the_same_k_points": {"sizes_of_spin_moments_μB": {"Ti": {"from": 0.03, "to": 1.16}}}, "list_of_orders": [{"order": "the ground state's order (spins opposed in half of the Ti1–Ti1 pairs at 4.45 Å and half at 7.01 Å)", "energy_meV_per_magnetic_atom": -24}, {"order": "parallel spins", "energy_meV_per_magnetic_atom": 0}, {"order": "spins opposed in none of the Ti1–Ti1 pairs at 4.45 Å and all at 7.01 Å", "energy_meV_per_magnetic_atom": 10.1}, {"order": "spins opposed in all of the Ti1–Ti1 pairs at 4.45 Å and half at 7.01 Å", "energy_meV_per_magnetic_atom": 16.3}]}, "structure": {"cell": {"a": 4.458, "c": 12.477}, "sites": [["Ti", "2a", 0, 0, 0], ["Ti", "8g", 0, 0.5, 0.1241], ["Ir", "2b", 0, 0, 0.5], ["Zn", "4e", 0, 0, 0.2463]], "relaxed_in": "r²SCAN", "starting_structure": "a calculated one from the Alexandria database"}, "ground_state": {"method": "r²SCAN", "program": "dft", "energy_above_hull_meV_per_atom": 40}, "notes_on_the_results": {"notes": ["By their coarse meshes of k-points, the list's energies can be several meV off.", "Spins are opposed in half of the Ti1–Ti1 pairs at 4.46 Å and in all at 6.31 Å. The spins form alternating (101) layers, 4.2 Å apart.", "This is the lowest state found from five collinear starts. The list's distances and energies, per magnetic atom, are from rougher runs with fewer k-points, on the structure relaxed from parallel spins. With the two compared states relaxed and with the full k-points, this state lies 27 meV per magnetic atom below parallel spins. The list leaves out the state without moments, which lies at +171. The atoms that count as magnetic here are 1/5 of the Ti."]}}